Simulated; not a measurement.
{"formula": "AsN", "space_group": "C2/m", "property": "band gap", "method": {"name": "HSE06, without phonons or spin–orbit coupling, but for the values that name the coupling", "program": "dft", "known_error": "In our tests on 150 semiconductors to which it gave 1 to 4 eV, HSE06 missed the measured gap by 0.3 eV on average, and was up to about 1 eV too narrow in ionic ones."}, "notes": ["HSE06's band edges were sought on its k-mesh, at points where the ground state's bands lie at or near their edges, and where its own levels pointed to a narrower gap. So a place that symmetry doesn't fix is usually taken from those bands, and is only rough.", "The change that spin–orbit coupling makes to the gap is from HSE06 made self-consistent with it.", "In our tests on 16 gaps under 4 eV, HSE06 with the coupling was 0.2 eV narrower than measured on average, and it can be 1 eV narrower in an ionic crystal.", "Coordinates of k are in the reciprocal axes of the conventional cell."], "structure": {"cell": {"a": 6.188, "b": 3.562, "c": 9.017, "beta": 110.85}, "sites": [["As", "4i", 0.2087, 0, 0.0813], ["N", "4i", 0.0275, 0, 0.4486]], "relaxed_in": "r²SCAN+rVV10", "starting_structure": "a calculated one from the Alexandria database"}, "values": {"band_gap_eV": 2.23, "gap_type": "indirect", "valence_top_at": "zone-boundary point k = (0, 0, 0.5)", "conduction_bottom_at": "near k = (0.33, 0.33, −0.33)", "least_direct_gap_eV": 2.79, "least_direct_gap_at": "near k = (0.27, 0.27, −0.1)", "band_gap_with_spin_orbit_eV": 2.1, "least_direct_gap_with_spin_orbit_eV": 2.78}, "ground_state": {"method": "r²SCAN+rVV10", "program": "dft", "energy_above_hull_meV_per_atom": 21, "band_gap_eV": 1.87, "magnetic_order": "none"}, "run_times": {"this_property": ["HSE06 single point with band energies (4 atoms, 120 k-points, bands at 7 k-points): 12 s on 16 vCPUs (AMD EPYC).", "r²SCAN+SOC single point with band energies (4 atoms, 72 k-points, with a search for the band edges over many further k-points): 6 s on 16 vCPUs (AMD EPYC).", "HSE06+SOC single point with band energies (4 atoms, 120 k-points, bands at 3 k-points): 53 s on 16 vCPUs (AMD EPYC).", "r²SCAN single point, 2 runs (4 atoms): 8 s (405 k-points) and 9 s (120 k-points) on 4 vCPUs (AMD EPYC).", "r²SCAN single point with band energies, 2 runs (4 atoms, 120 k-points): 6 s (bands at 46 k-points) and 9 s (bands at 166 k-points) on 4 vCPUs (AMD EPYC).", "Together these used 21 vCPU-minutes."]}}